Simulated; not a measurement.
{"formula": "Sr2GdMoO6", "space_group": "P2_1/c", "property": "band gap", "method": {"name": "HSE06, without phonons or spin–orbit coupling", "program": "dft", "known_error": "In our one test on a magnet of a 4d or 5d metal HSE06's gap was about 2 eV wider than the measured one, and in 44 magnetic insulators of 3d metals it missed by 0.7 eV on average."}, "notes": ["Those differ slightly, which adds to the error of any difference between the runs, and can by itself fail a check.", "Whether the gap is direct is judged in the zone of the magnetic cell, which is twice as large as the crystal's primitive cell and folds its bands.", "HSE06 with spin–orbit coupling isn't set up here for magnets.", "An atomic sphere holds only a third to three quarters of a 4d or 5d ion's spin.", "The remaining notes are on the crystal's structure and ground state.", "The gap in r²SCAN+U may be too narrow, but a U on Mo or W can also open a gap in a crystal that is really a metal.", "r²SCAN+U can choose the wrong magnetic order, or give one to a crystal that really has none."], "caution": "Some of these results are doubtful; see the notes after them.", "structure": {"cell": {"a": 5.849, "b": 5.948, "c": 10.002, "beta": 125.39}, "sites": [["Sr", "4e", 0.2657, 0.0386, 0.7504], ["Gd", "2a", 0, 0, 0], ["Mo", "2d", 0.5, 0, 0.5], ["O", "4e", 0.1866, 0.023, 0.2744], ["O", "4e", 0.2761, 0.7022, 0.0453], ["O", "4e", 0.3518, 0.2299, 0.0508]], "relaxed_in": "r²SCAN+U (U = 2.7 eV on Mo)", "starting_structure": "a calculated one from the Materials Project"}, "values": {"band_gap_eV": 1.55, "gap_type": "indirect", "least_direct_gap_eV": 1.65, "band_gap_with_spin_orbit_eV": null, "sizes_of_the_largest_moments_within_atomic_spheres_μB": {"Gd": 6.85, "Mo": 0.51}}, "ground_state": {"method": "r²SCAN+U", "program": "dft", "energy_above_hull_meV_per_atom": 10, "band_gap_eV": 1.2, "magnetic_order": "antiferromagnetic"}, "notes_on_the_results": {"notes": ["HSE06 can hold up moments and open a false gap in a compound of a 4d or 5d metal that is really a metal, as many ruthenates and molybdates are."]}, "run_times": {"this_property": ["HSE06 single point with band energies (40 atoms, 18 k-points, bands at 6 k-points, spin-polarised): 2.7 min on 32 vCPUs (AMD EPYC).", "PBEsol+U single point, 2 runs (40 atoms, 9 k-points, spin-polarised): 26 to 32 s each on 4 vCPUs (AMD EPYC).", "PBEsol+U search for the lowest filling of the orbitals (40 atoms, 9 k-points, spin-polarised, light settings): 8.4 min on 4 vCPUs (AMD EPYC).", "HSE06 single point with band energies (40 atoms, 18 k-points, bands at 6 k-points, spin-polarised): 20 min on 32 vCPUs (AMD EPYC).", "Together these used 13 vCPU-hours."]}}